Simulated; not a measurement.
{"subject": "Diffusion of Bi along the coincidence interface of Cu(111) with C-terminated 3C-SiC(-1-1-1)", "series": ["Solutes and the host's own atoms diffusing along the coincidence interface of Cu(111) with C-terminated 3C-SiC(-1-1-1), in which the moving element changes", "Diffusion of Bi along interfaces of Cu (fcc), in which the liner or cap changes"], "method": "Plane-wave PAW r²SCAN, at a cutoff of 450 eV, with no spin–orbit coupling, zero-point energy, tunnelling or entropy. The periodic cell has 163 sites and one defect, 9.1 Å from its images. Its size is fixed, as are the atoms at its second interface, 14.4 Å away through the Cu and 10.3 Å on the other side. The perfect crystal's cell has 108 sites, and meshes that are about as dense. A learned potential proposed the defect's forms and the hops between them, some of several atoms at once, from 4.5 Å into the Cu, where heights are negative, to 1.0 Å beyond the interface. The guest wasn't tried on the sites of the SiC or inside that, where it may lie lower. An optimiser of ours then relaxed on r²SCAN's forces the forms that might be lowest, and the forms and saddles of the lowest routes, aiming at 0.03 eV/Å, on 6 k-points and with a Gaussian smearing of 0.25 eV. Those runs had no spin. It passed by those of the host's hops that the potential, corrected by the case's DFT results, put about 0.3 eV or more under their route's top. Hops in which atoms pass from site to site in a ring round the cell were left out. Each relaxed hop was traced from end to end, in steps that move no atom by more than about 1 Å, so a short one may have no points but its ends and its top. No frequencies were calculated. Each energy is a single point on 34 k-points, with a search for lower electronic states, extrapolated from a smearing of 0.15 eV. There the program solves a few k-points and interpolates to the rest, and the search's trials take a coarser mesh. The other methods are such single points on r²SCAN's deciding structures, on 34 k-points, scaled to their own volume of Cu: PBEsol (390 eV, lengths × 0.9964) and RPBE (390 eV, lengths × 1.0269). Lengths, charges and moments are r²SCAN's. A route is a chain of hops that carries Bi on without end, at least partly along the named direction, and its migration barrier is its highest point over that defect's lowest form. A guest and its vacancy or extra atom travel together, within about half the cell's width, so routes on which they part are left out. Each activation energy counts from the lowest state in its own cell, so where the interface binds the mover it can have a higher one than the crystal and still carry more. An activation energy adds the cost of forming that defect from the lowest state of Bi in the same cell, with the host's atoms taken from or given to the perfect crystal.", "known_errors": "In random cases without a gap, a second search, twice as hard and on another potential, changed the easiest direction's value by 0.03 eV on average (2% of the mean value), and by over 0.1 eV in 4 of 32, and the other direction's by 0.02 eV on average (1% of the mean value), and by over 0.1 eV in 3 of 32. In tests, mostly of metals' grain boundaries, a new search in a cell of about twice the area changed the easiest direction's value by 0.15 eV on average (8% of the mean value), and by over 0.1 eV in 7 of 12, and the other direction's by 0.13 eV on average (6% of the mean value), and by over 0.1 eV in 3 of 11. One ordered boundary or interface at 0 K isn't a real one, which is more disordered and has many routes.", "lab_check": "This sort missed its lab check, of activation energies along wires' interfaces. Differences between liners or caps were off by 0.39 eV, or 128% of their measured size. Real liners and caps are often amorphous, and ours are crystals.", "clean_interface": {"method": "r²SCAN", "surface_cells_of_wire_and_partner": [13, 9], "angle_between_their_shortest_lattice_vectors_deg": 13.9, "wire_strain_percent": 0, "partner_principal_strains_percent": [-1.4, -1.4], "wire_thickness_A": 14.4, "partner_thickness_A": 10.3, "wire_atoms_in_a_full_layer": 13, "wire_atoms_added_at_the_interface": 0, "wires_outer_layers": [{"atoms": 13, "spacing_from_the_partners_first_layer_A": 1.86}], "pairs_across_the_interface": {"Cu-C": {"shortest_A": 1.98, "within_2.5_A": {"pairs_per_nm2": 26.4, "mean_A": 2.25}}, "Cu-Si": {"shortest_A": 2.51, "within_2.92_A": {"pairs_per_nm2": 16.7, "mean_A": 2.69}}}, "work_of_separation_J_m2": 3.07, "work_of_parting_one_layer_within_the_wire_J_m2": 3.39, "found_by": "learned potentials' searches over translations and the number of the wire's atoms, with the lowest forms relaxed in r²SCAN. The orientation and termination were chosen, and the interface was kept sharp."}, "in_the_perfect_crystal": [{"defect": "Bi on a site", "searched": {"PET-MAD": {"starts": 5, "forms": 1}, "r²SCAN": {"forms": 1}}, "forms": [{"form": "A", "Bi": {"neighbours_A": {"Cu": [2.66, 2.66, 2.66, 2.67, 2.67, 2.67, 2.67, 2.67, 2.67, 2.67, 2.67, 2.67]}, "next_atom_beyond_those_A": 3.59, "Voronoi_volume_A3": 13.4, "from_the_nearest_Cu_site_A": 0.0, "Bader_charge_e": 0.14}, "over_the_lowest_form_eV": {"r²SCAN": 0.0}}], "lowest_form_over_the_lowest_state_of_Bi_here_eV": {"r²SCAN": 0.0, "PBEsol": 0.0, "RPBE": 0.0}}, {"defect": "Bi in place of Cu, with one Cu vacancy", "searched": {"PET-MAD": {"starts": 20, "forms": 5, "paths": 9}, "r²SCAN": {"forms": 2, "paths": 2, "further_tops_looked_at": 1}}, "forms": [{"form": "A", "Bi": {"neighbours_A": {"Cu": [2.59, 2.59, 2.59, 2.59, 2.67, 2.67, 2.77, 2.77, 2.78, 2.78, 2.85]}, "next_atom_beyond_those_A": 3.34, "Voronoi_volume_A3": 15.1, "from_the_nearest_Cu_site_A": 0.32, "Bader_charge_e": 0.17}, "emptiest_Cu_site_before_it_was_emptied": {"neighbours_A": {"Cu": [2.53, 2.53, 2.53, 2.53, 2.53, 2.53, 2.53, 2.53, 2.53, 2.53, 2.53, 2.53]}, "next_atom_beyond_those_A": 3.58, "Voronoi_volume_A3": 11.4}, "nearest_atom_to_that_site_now_A": 2.21, "Bi_to_that_A": 2.21, "over_the_lowest_form_eV": {"r²SCAN": 0.0}}, {"form": "B", "Bi": {"neighbours_A": {"Cu": [2.65, 2.66, 2.66, 2.66, 2.66, 2.67, 2.67, 2.68, 2.68, 2.68, 2.68, 2.68]}, "next_atom_beyond_those_A": 3.57, "Voronoi_volume_A3": 13.4, "from_the_nearest_Cu_site_A": 0.03, "Bader_charge_e": 0.15}, "emptiest_Cu_site_before_it_was_emptied": {"neighbours_A": {"Cu": [2.53, 2.53, 2.53, 2.53, 2.53, 2.53, 2.53, 2.53, 2.53, 2.53, 2.53, 2.53]}, "next_atom_beyond_those_A": 3.58, "Voronoi_volume_A3": 11.4}, "nearest_atom_to_that_site_now_A": 2.39, "Bi_to_that_A": 4.35, "over_the_lowest_form_eV": {"r²SCAN": 0.59}}], "lowest_form_over_the_lowest_state_of_Bi_here_eV": {"r²SCAN": 0.55, "PBEsol": 0.64, "RPBE": 0.49}, "main_hops": [{"hop": 1, "between_forms": ["A", "A"], "atoms_that_move_A": [["Bi", 1.89]], "Bi_at_the_top": {"neighbours_A": {"Cu": [2.51, 2.51, 2.51, 2.51, 2.84, 2.84, 2.84, 2.85]}, "next_atom_beyond_those_A": 3.33, "Voronoi_volume_A3": 16.3, "Bader_charge_e": 0.26}, "top_over_its_two_ends_eV": {"r²SCAN": [0.31, 0.31]}, "top_over_the_lowest_form_eV": {"r²SCAN": 0.31}}, {"hop": 2, "between_forms": ["A", "B"], "atoms_that_move_A": [["Cu", 2.38]], "Cu_at_the_top": {"neighbours_A": {"Cu": [2.33, 2.34, 2.35, 2.37]}, "next_atom_beyond_those_A": 2.69, "Voronoi_volume_A3": 14.6, "Bader_charge_e": 0.06}, "top_over_its_two_ends_eV": {"r²SCAN": [0.91, 0.33]}, "top_over_the_lowest_form_eV": {"r²SCAN": 0.91}}], "lowest_route_in_any_direction": {"hops_in_a_repeat": 7, "repeat_A": 2.53, "highest_hop": 2, "migration_barrier_eV": {"r²SCAN": 0.91, "PBEsol": 0.92, "RPBE": 0.78}}}, {"defect": "Bi as an interstitial, or on a site beside an interstitial Cu atom", "not_calculated": "The learned potential put this defect's forms, and any routes that it found, over 1 eV above another's."}], "at_the_interface": [{"defect": "Bi on a site", "searched": {"PET-MAD": {"starts": 26, "forms": 10}, "r²SCAN": {"forms": 3}}, "forms": [{"form": "A", "Bi": {"height_A": -1.02, "neighbours_A": {"C": [2.21], "Cu": [2.65, 2.65, 2.65, 2.66, 2.66, 2.66, 2.67, 2.67, 2.67]}, "next_atom_beyond_those_A": 3.18, "Voronoi_volume_A3": 13.4, "from_the_nearest_Cu_site_A": 0.02, "Bader_charge_e": 0.36}, "over_the_lowest_form_eV": {"r²SCAN": 0.0}}], "lowest_form_over_the_lowest_state_of_Bi_here_eV": {"r²SCAN": 0.0, "PBEsol": 0.0, "RPBE": 0.0}}, {"defect": "Bi in place of Cu, with one Cu vacancy", "searched": {"PET-MAD": {"starts": 240, "forms": 176, "paths": 371}, "r²SCAN": {"forms": 32, "paths": 21, "further_tops_looked_at": 23}}, "forms": [{"form": "A", "Bi": {"height_A": -1.07, "neighbours_A": {"C": [2.23], "Cu": [2.52, 2.56, 2.63, 2.64, 2.81, 2.82, 2.83, 2.94]}, "next_atom_beyond_those_A": 3.09, "Voronoi_volume_A3": 15.4, "from_the_nearest_Cu_site_A": 0.46, "Bader_charge_e": 0.46}, "emptiest_Cu_site_before_it_was_emptied": {"height_A": -0.87, "neighbours_A": {"C": [2.27, 2.46, 2.89], "Cu": [2.42, 2.49, 2.49, 2.54, 2.56, 2.57, 2.58, 2.6, 2.61], "Si": [2.71]}, "next_atom_beyond_those_A": 3.08, "Voronoi_volume_A3": 11.4}, "nearest_atom_to_that_site_now_A": 1.98, "Bi_to_that_A": 1.98, "over_the_lowest_form_eV": {"r²SCAN": 0.0}}, {"form": "B", "Bi": {"height_A": -1.07, "neighbours_A": {"C": [2.23], "Cu": [2.51, 2.59, 2.61, 2.65, 2.78, 2.79, 2.82, 2.91]}, "next_atom_beyond_those_A": 3.1, "Voronoi_volume_A3": 15.2, "from_the_nearest_Cu_site_A": 0.38, "Bader_charge_e": 0.46}, "emptiest_Cu_site_before_it_was_emptied": {"height_A": -0.91, "neighbours_A": {"C": [2.29, 2.49, 2.94], "Cu": [2.43, 2.47, 2.47, 2.52, 2.55, 2.56, 2.57, 2.57, 2.61], "Si": [2.51]}, "next_atom_beyond_those_A": 3.51, "Voronoi_volume_A3": 11.3}, "nearest_atom_to_that_site_now_A": 2.08, "Bi_to_that_A": 2.08, "over_the_lowest_form_eV": {"r²SCAN": 0.02}}, {"form": "C", "Bi": {"height_A": -2.67, "neighbours_A": {"Cu": [2.59, 2.6, 2.63, 2.65, 2.67, 2.71, 2.71, 2.72, 2.84, 2.85, 2.87, 3.15]}, "next_atom_beyond_those_A": 3.4, "Voronoi_volume_A3": 15.2, "from_the_nearest_Cu_site_A": 0.32, "Bader_charge_e": 0.23}, "emptiest_Cu_site_before_it_was_emptied": {"height_A": -0.87, "neighbours_A": {"C": [2.27, 2.46, 2.89], "Cu": [2.42, 2.49, 2.49, 2.54, 2.56, 2.57, 2.58, 2.6, 2.61], "Si": [2.71]}, "next_atom_beyond_those_A": 3.08, "Voronoi_volume_A3": 11.4}, "nearest_atom_to_that_site_now_A": 2.2, "Bi_to_that_A": 2.29, "over_the_lowest_form_eV": {"r²SCAN": 0.05}}, {"form": "D", "Bi": {"height_A": -1.18, "neighbours_A": {"C": [2.28], "Cu": [2.58, 2.59, 2.62, 2.62, 2.67, 2.68, 2.78, 2.79]}, "next_atom_beyond_those_A": 3.23, "Voronoi_volume_A3": 14.8, "from_the_nearest_Cu_site_A": 0.26, "Bader_charge_e": 0.36}, "emptiest_Cu_site_before_it_was_emptied": {"height_A": -3.01, "neighbours_A": {"Cu": [2.49, 2.5, 2.51, 2.51, 2.52, 2.52, 2.52, 2.53, 2.54, 2.54, 2.55, 2.56]}, "next_atom_beyond_those_A": 3.54, "Voronoi_volume_A3": 11.4}, "nearest_atom_to_that_site_now_A": 2.23, "Bi_to_that_A": 2.23, "over_the_lowest_form_eV": {"r²SCAN": 0.31}}, {"form": "E", "Bi": {"height_A": -2.76, "neighbours_A": {"Cu": [2.58, 2.58, 2.58, 2.59, 2.65, 2.66, 2.75, 2.77, 2.78, 2.78, 2.85]}, "next_atom_beyond_those_A": 3.3, "Voronoi_volume_A3": 14.8, "from_the_nearest_Cu_site_A": 0.36, "Bader_charge_e": 0.16}, "emptiest_Cu_site_before_it_was_emptied": {"height_A": -1.0, "neighbours_A": {"C": [1.98]}, "next_atom_beyond_those_A": 2.49, "Voronoi_volume_A3": 11.2}, "nearest_atom_to_that_site_now_A": 1.99, "Bi_to_that_A": 2.14, "over_the_lowest_form_eV": {"r²SCAN": 1.19}}], "lowest_form_over_the_lowest_state_of_Bi_here_eV": {"r²SCAN": 0.18, "PBEsol": 0.29, "RPBE": 0.11}, "main_hops": [{"hop": 1, "between_forms": ["one that isn't listed", "one that isn't listed"], "atoms_that_move_A": [["Cu", 2.59]], "Cu_at_the_top": {"height_A": -1.85, "neighbours_A": {"Cu": [2.34, 2.34, 2.35, 2.39, 2.52, 2.65, 2.76, 2.88]}, "next_atom_beyond_those_A": 2.96, "Voronoi_volume_A3": 14.2, "Bader_charge_e": 0.08}, "top_over_the_lowest_form_eV": {"r²SCAN": 1.22}}, {"hop": 2, "between_forms": ["one that isn't listed", "one that isn't listed"], "atoms_that_move_A": [["Cu", 2.1]], "Cu_at_the_top": {"height_A": -0.89, "neighbours_A": {"C": [1.94]}, "next_atom_beyond_those_A": 2.35, "Voronoi_volume_A3": 14.2, "Bader_charge_e": 0.22}, "top_over_the_lowest_form_eV": {"r²SCAN": 1.25}}, {"hop": 3, "between_forms": ["one that isn't listed", "one that isn't listed"], "atoms_that_move_A": [["Cu", 2.63]], "Cu_at_the_top": {"height_A": -1.94, "neighbours_A": {"Cu": [2.33, 2.39, 2.42, 2.49, 2.52, 2.62, 2.81], "Bi": [2.77]}, "next_atom_beyond_those_A": 3.16, "Voronoi_volume_A3": 14.6, "Bader_charge_e": 0.1}, "top_over_the_lowest_form_eV": {"r²SCAN": 1.28}}, {"hop": 4, "between_forms": ["E", "D"], "atoms_that_move_A": [["Bi", 1.88]], "Bi_at_the_top": {"height_A": -2.25, "neighbours_A": {"Cu": [2.52, 2.52, 2.52, 2.53, 2.74, 2.74, 2.95, 3.03, 3.03, 3.08, 3.1, 3.13]}, "next_atom_beyond_those_A": 3.32, "Voronoi_volume_A3": 15.7, "Bader_charge_e": 0.25}, "top_over_its_two_ends_eV": {"r²SCAN": [0.1, 0.98]}, "top_over_the_lowest_form_eV": {"r²SCAN": 1.29}}], "lowest_route_along_[-101]": {"highest_hop": 4, "migration_barrier_eV": {"r²SCAN": 1.29, "PBEsol": 1.25, "RPBE": 1.15}}, "lowest_route_along_[1-21]": {"highest_hop": 4, "migration_barrier_eV": {"r²SCAN": 1.29, "PBEsol": 1.25, "RPBE": 1.15}}}, {"defect": "Bi as an interstitial, or on a site beside an interstitial Cu atom", "not_calculated": "The learned potential put this defect's forms, and any routes that it found, over 1 eV above another's."}], "result": {"in the perfect crystal": {"carried_in_r²SCAN_by": "Bi in place of Cu, with one Cu vacancy", "activation_energy_eV": {"r²SCAN": 1.46, "PBEsol": 1.56, "RPBE": 1.26}}, "along [-101]": {"carried_in_r²SCAN_by": "Bi in place of Cu, with one Cu vacancy", "activation_energy_eV": {"r²SCAN": 1.47, "PBEsol": 1.54, "RPBE": 1.26}}, "along [1-21]": {"carried_in_r²SCAN_by": "Bi in place of Cu, with one Cu vacancy", "activation_energy_eV": {"r²SCAN": 1.47, "PBEsol": 1.54, "RPBE": 1.26}}, "easiest_top_over_the_lowest_state_in_the_perfect_crystal_eV": {"r²SCAN": 1.06, "PBEsol": 1.21, "RPBE": 0.85}, "easiest_direction_less_the_perfect_crystal_eV": {"r²SCAN": 0.01, "PBEsol": -0.02, "RPBE": -0.01}, "with_the_segregation_energy_counted": {"about": "That difference plus the segregation energy is the change in the activation energy of the flux of Bi, while it's dilute and in equilibrium with the perfect crystal. A strongly bound one soon fills its sites, and then gains less.", "easiest_direction_less_the_perfect_crystal_eV": {"r²SCAN": -0.4, "PBEsol": -0.35, "RPBE": -0.41}, "agreement": "The methods agree on the sign. In r²SCAN, PBEsol and RPBE that flux has a lower activation energy along the interface. They span 0.06 eV, or 15% of the largest."}, "log10_rates": {"about": "The common logarithm of (kT/h) exp(−E/kT), per second, with that activation energy as E. The prefactor is assumed, and entropies and correlation are left out, so it may be off by a few powers of ten.", "at_100_C": {"easiest direction": {"r²SCAN": -7.0, "PBEsol": -7.9, "RPBE": -4.1, "spread": 3.8}, "perfect crystal": {"r²SCAN": -6.8, "PBEsol": -8.2, "RPBE": -4.1, "spread": 4.1}}, "at_400_C": {"easiest direction": {"r²SCAN": 2.1, "PBEsol": 1.6, "RPBE": 3.7, "spread": 2.1}, "perfect crystal": {"r²SCAN": 2.2, "PBEsol": 1.5, "RPBE": 3.7, "spread": 2.2}}}}, "structures": {"of": "Bi in place of Cu, with one Cu vacancy, at the interface, relaxed in r²SCAN", "cell_A": [[8.8487, 2.1895, 0.0], [-6.3205, 6.5684, 0.0], [0.0, 0.0, 24.6943]], "interface_at_z_A": 12.35, "symbols": "C C C C C C C C C Si Si Si Si Si Si Si Si Si Cu Cu Cu Cu Cu Cu Cu Cu Cu Cu Cu Cu Cu C C C C C C C C C Si Si Si Si Si Si Si Si Si C C C C C C C C C Si Si Si Si Si Si Si Si Si C C C C C C C C C Si Si Si Si Si Si Si Si Si Cu Cu Cu Cu Cu Cu Cu Cu Cu Cu Cu Cu Cu Cu Cu Cu Cu Cu Cu Cu Cu Cu Cu Cu Cu Cu Cu Cu Cu Cu Cu Cu Cu Cu Cu Cu Cu Cu Cu Cu Cu Cu Cu Cu Cu Cu Cu Cu Cu Cu Cu Cu Cu Cu Cu Cu Cu Cu Cu Cu Cu Cu Cu Cu Cu Cu Cu Cu Cu Cu Cu Cu Cu Cu Cu Cu Bi", "lowest_form_A": [[4.63, 6.55, 20.83], [0.0, 0.0, 20.83], [1.68, 5.85, 20.83], [-2.1, 2.19, 20.83], [5.89, 1.47, 20.83], [-1.26, 5.11, 20.84], [3.79, 3.65, 20.83], [-3.38, 7.29, 20.83], [0.86, 2.93, 20.83], [-2.52, 3.89, 21.5], [-4.64, 6.06, 21.48], [3.36, 5.35, 21.5], [-0.4, 1.71, 21.48], [1.25, 7.56, 21.48], [0.43, 4.63, 21.5], [5.48, 3.18, 21.5], [-1.69, 6.81, 21.5], [2.54, 2.43, 21.5], [5.08, 4.35, 23.7], [3.79, 6.54, 23.66], [0.0, 0.0, 23.53], [-1.2, 2.2, 23.7], [-2.51, 4.33, 23.79], [-3.81, 6.51, 23.7], [1.3, 2.2, 23.66], [0.04, 4.42, 23.79], [-1.32, 6.58, 23.79], [3.76, 2.18, 23.7], [2.54, 4.41, 23.7], [1.23, 6.62, 23.7], [6.3, 2.21, 23.66], [-0.4, 8.02, 13.32], [3.83, 3.64, 13.23], [2.96, 0.76, 13.28], [1.69, 5.85, 13.48], [0.83, 2.94, 13.26], [0.0, 0.01, 13.34], [-1.26, 5.12, 13.24], [6.74, 4.39, 13.31], [-4.2, 4.39, 13.27], [1.27, 7.59, 13.96], [5.49, 3.16, 13.9], [-1.68, 6.82, 13.89], [3.42, 5.33, 13.88], [2.53, 2.47, 13.85], [-4.63, 6.1, 13.87], [0.4, 4.61, 13.93], [-0.42, 1.71, 13.89], [-2.52, 3.9, 13.9], [5.49, 3.17, 15.81], [3.39, 5.35, 15.79], [2.53, 2.45, 15.77], [1.27, 7.56, 15.84], [0.42, 4.63, 15.82], [-0.42, 1.72, 15.8], [-1.68, 6.81, 15.8], [-2.52, 3.9, 15.8], [-4.62, 6.09, 15.79], [7.17, 2.69, 16.44], [5.07, 4.87, 16.42], [4.22, 1.96, 16.41], [2.97, 7.06, 16.42], [2.12, 4.14, 16.42], [1.27, 1.23, 16.41], [0.0, 6.33, 16.44], [-0.84, 3.41, 16.43], [-2.94, 5.6, 16.42], [5.07, 4.87, 18.32], [2.96, 7.06, 18.31], [2.11, 4.14, 18.31], [7.17, 2.68, 18.32], [-0.0, 6.33, 18.32], [-0.84, 3.41, 18.32], [4.21, 1.95, 18.31], [-2.95, 5.6, 18.32], [1.27, 1.22, 18.31], [-2.1, 2.19, 18.95], [4.64, 6.57, 18.94], [3.8, 3.65, 18.94], [0.01, 0.0, 18.93], [1.69, 5.85, 18.94], [0.85, 2.92, 18.94], [5.9, 1.47, 18.94], [-1.26, 5.11, 18.95], [-3.37, 7.3, 18.94], [6.32, 3.66, 1.08], [5.03, 5.82, 1.1], [-5.08, 5.82, 1.03], [0.01, 1.44, 1.04], [-1.26, 3.64, 1.11], [-2.54, 5.82, 1.11], [2.53, 1.44, 1.08], [1.28, 3.62, 1.1], [-0.01, 5.84, 1.11], [5.05, 1.48, 1.1], [3.79, 3.64, 1.1], [2.51, 5.82, 1.08], [1.26, 8.04, 1.04], [7.58, 2.9, 3.12], [-2.54, 2.9, 3.16], [-3.81, 5.08, 3.14], [1.26, 0.7, 3.1], [-0.0, 2.88, 3.13], [-1.27, 5.09, 3.15], [-2.53, 7.29, 3.14], [2.53, 2.89, 3.14], [1.25, 5.08, 3.13], [-0.0, 7.3, 3.13], [5.05, 2.92, 3.15], [3.77, 5.09, 3.14], [2.52, 7.28, 3.1], [-2.54, 4.35, 5.21], [-3.79, 6.54, 5.17], [1.25, 2.12, 5.17], [-0.02, 4.34, 5.18], [-1.27, 6.56, 5.17], [3.78, 2.17, 5.2], [2.51, 4.34, 5.19], [1.25, 6.54, 5.16], [6.31, 2.18, 5.19], [5.04, 4.36, 5.22], [3.78, 6.54, 5.18], [-0.01, -0.04, 5.16], [-1.28, 2.16, 5.2], [-1.28, 3.6, 7.28], [-2.52, 5.83, 7.24], [2.53, 1.41, 7.25], [1.24, 3.53, 7.18], [-0.03, 5.8, 7.19], [5.05, 1.45, 7.25], [3.77, 3.62, 7.29], [2.51, 5.8, 7.21], [1.25, 7.98, 7.22], [6.29, 3.63, 7.27], [5.04, 5.82, 7.27], [-5.04, 5.82, 7.2], [-0.02, 1.39, 7.24], [-0.09, 2.79, 9.33], [-1.29, 5.04, 9.32], [-2.49, 7.3, 9.35], [2.51, 2.86, 9.34], [1.18, 4.88, 9.09], [-0.02, 7.24, 9.24], [5.03, 2.9, 9.38], [3.74, 5.08, 9.34], [2.6, 7.33, 9.2], [7.53, 2.85, 9.32], [-2.61, 2.89, 9.37], [-3.75, 5.14, 9.28], [1.27, 0.71, 9.32], [1.18, 2.19, 11.38], [-0.18, 4.11, 11.46], [-1.24, 6.42, 11.41], [3.72, 2.23, 11.51], [4.87, 4.33, 11.48], [6.25, 1.97, 11.38], [4.03, 6.68, 11.32], [-0.01, -0.02, 11.34], [-1.51, 2.03, 11.38], [-2.53, 4.35, 11.44], [-3.73, 6.7, 11.36], [1.54, 6.08, 11.27]], "top_of_the_easiest_route_A": [[4.63, 6.55, 20.83], [0.0, 0.0, 20.83], [1.68, 5.85, 20.83], [-2.1, 2.19, 20.83], [5.89, 1.47, 20.83], [-1.26, 5.11, 20.84], [3.79, 3.65, 20.83], [-3.38, 7.29, 20.83], [0.86, 2.93, 20.83], [-2.52, 3.89, 21.5], [-4.64, 6.06, 21.48], [3.36, 5.35, 21.5], [-0.4, 1.71, 21.48], [1.25, 7.56, 21.48], [0.43, 4.63, 21.5], [5.48, 3.18, 21.5], [-1.69, 6.81, 21.5], [2.54, 2.43, 21.5], [5.08, 4.35, 23.7], [3.79, 6.54, 23.66], [0.0, 0.0, 23.53], [-1.2, 2.2, 23.7], [-2.51, 4.33, 23.79], [-3.81, 6.51, 23.7], [1.3, 2.2, 23.66], [0.04, 4.42, 23.79], [-1.32, 6.58, 23.79], [3.76, 2.18, 23.7], [2.54, 4.41, 23.7], [1.23, 6.62, 23.7], [6.3, 2.21, 23.66], [-0.43, 7.96, 13.27], [3.78, 3.6, 13.25], [2.94, 0.7, 13.29], [1.68, 5.77, 13.35], [0.81, 2.88, 13.28], [-0.02, -0.05, 13.33], [-1.27, 5.06, 13.26], [6.71, 4.33, 13.27], [-4.21, 4.33, 13.36], [1.26, 7.5, 13.9], [5.46, 3.1, 13.88], [-1.7, 6.76, 13.89], [3.37, 5.3, 13.92], [2.5, 2.39, 13.87], [-4.66, 6.05, 13.87], [0.4, 4.57, 13.92], [-0.44, 1.64, 13.86], [-2.53, 3.84, 13.91], [5.46, 3.13, 15.78], [3.36, 5.31, 15.81], [2.52, 2.41, 15.78], [1.25, 7.5, 15.81], [0.4, 4.59, 15.81], [-0.44, 1.67, 15.79], [-1.69, 6.78, 15.79], [-2.53, 3.86, 15.8], [-4.64, 6.06, 15.8], [7.15, 2.65, 16.41], [5.05, 4.83, 16.42], [4.2, 1.92, 16.41], [2.94, 7.03, 16.42], [2.1, 4.1, 16.43], [1.25, 1.19, 16.41], [-0.01, 6.29, 16.43], [-0.85, 3.37, 16.43], [-2.96, 5.56, 16.42], [5.06, 4.84, 18.32], [2.94, 7.04, 18.31], [2.1, 4.12, 18.32], [7.16, 2.66, 18.31], [-0.01, 6.31, 18.32], [-0.84, 3.39, 18.32], [4.2, 1.93, 18.31], [-2.96, 5.57, 18.31], [1.26, 1.2, 18.31], [-2.1, 2.17, 18.94], [4.63, 6.55, 18.94], [3.79, 3.63, 18.94], [-0.0, -0.02, 18.93], [1.68, 5.83, 18.94], [0.84, 2.9, 18.94], [5.89, 1.45, 18.94], [-1.27, 5.09, 18.95], [-3.38, 7.28, 18.94], [6.34, 3.72, 1.08], [5.05, 5.88, 1.11], [-5.06, 5.88, 1.05], [0.03, 1.5, 1.05], [-1.24, 3.7, 1.12], [-2.52, 5.88, 1.12], [2.55, 1.5, 1.08], [1.3, 3.69, 1.11], [0.01, 5.9, 1.12], [5.07, 1.53, 1.1], [3.81, 3.7, 1.1], [2.52, 5.89, 1.09], [1.28, 8.1, 1.04], [7.62, 3.02, 3.12], [-2.5, 3.02, 3.15], [-3.78, 5.2, 3.16], [1.3, 0.82, 3.12], [0.04, 3.0, 3.14], [-1.24, 5.2, 3.16], [-2.49, 7.39, 3.15], [2.57, 3.01, 3.15], [1.29, 5.2, 3.16], [0.03, 7.4, 3.14], [5.1, 3.03, 3.14], [3.8, 5.2, 3.15], [2.55, 7.39, 3.13], [-2.49, 4.51, 5.21], [-3.74, 6.7, 5.2], [1.32, 2.32, 5.19], [0.04, 4.5, 5.22], [-1.21, 6.7, 5.2], [3.86, 2.33, 5.19], [2.56, 4.51, 5.22], [1.31, 6.7, 5.21], [6.38, 2.33, 5.18], [5.09, 4.53, 5.19], [3.82, 6.71, 5.22], [0.05, 0.14, 5.19], [-1.22, 2.33, 5.18], [-1.22, 3.82, 7.28], [-2.45, 6.02, 7.26], [2.64, 1.65, 7.2], [1.32, 3.81, 7.28], [0.07, 6.0, 7.27], [5.15, 1.64, 7.25], [3.85, 3.84, 7.26], [2.58, 6.02, 7.3], [1.33, 8.21, 7.26], [6.34, 3.85, 7.21], [5.1, 6.03, 7.27], [-4.99, 6.02, 7.27], [0.06, 1.65, 7.22], [0.04, 3.12, 9.34], [-1.16, 5.3, 9.35], [-2.41, 7.52, 9.32], [2.64, 3.17, 9.34], [1.34, 5.26, 9.36], [0.05, 7.46, 9.31], [5.12, 3.11, 9.33], [3.87, 5.3, 9.34], [7.52, 3.28, 9.22], [-2.51, 3.17, 9.37], [-3.64, 5.33, 9.32], [1.47, 1.12, 9.22], [1.27, 2.34, 11.37], [0.03, 4.4, 11.46], [-1.18, 6.72, 11.43], [3.85, 2.36, 11.43], [2.68, 4.49, 11.49], [1.24, 6.42, 11.54], [6.43, 2.2, 11.42], [5.24, 4.39, 11.49], [4.2, 6.53, 11.46], [-1.23, 2.24, 11.4], [-2.33, 4.58, 11.44], [-3.68, 6.81, 11.36], [2.62, 7.96, 10.1]]}, "run_times": ["search for forms and paths on the learned potential PET-MAD, 18 runs (107 to 163 atoms): 2 to 3,515 s each on 8 vCPUs (AMD EPYC, Intel Xeon).", "search for forms and paths on the learned potential PET-MAD, 2 runs (162 to 164 atoms): 5,185 to 11,755 s each on 16 vCPUs (AMD EPYC).", "force constants on the learned potential PET-MAD, from which DFT's optimiser starts, 16 runs (162 to 163 atoms): 45 to 262 s each on 8 vCPUs (AMD EPYC, Intel Xeon).", "r²SCAN relaxations of forms, paths and saddles in the DFT code, 20 runs (162 to 163 atoms): 15 to 137 s each on one H100.", "r²SCAN single point, with a search for lower electronic states, in the DFT code, 11 runs (162 to 163 atoms): 42 to 62 s each on one H100.", "PBEsol stresses of the perfect crystal, for its lattice, in the DFT code (1 atoms): 4 s on 16 vCPUs (AMD EPYC).", "PBEsol single point, with a search for lower electronic states, in the DFT code, 5 runs (162 to 163 atoms): 24 to 25 s each on one H100.", "RPBE stresses of the perfect crystal, for its lattice, in the DFT code (1 atoms): 5 s on 16 vCPUs (AMD EPYC).", "RPBE single point, with a search for lower electronic states, in the DFT code, 5 runs (162 to 163 atoms): 25 to 29 s each on one H100.", "PBEsol single point, with a search for lower electronic states, in the DFT code (163 atoms): 26 s on one H200.", "RPBE single point, with a search for lower electronic states, in the DFT code (163 atoms): 27 s on one H200.", "r²SCAN relaxations of forms, paths and saddles in the DFT code, 5 runs (107 to 108 atoms): 104 to 259 s each on 8 vCPUs (AMD EPYC).", "r²SCAN single point, with a search for lower electronic states, in the DFT code, 6 runs (107 to 108 atoms): 341 to 371 s each on 16 vCPUs (AMD EPYC).", "PBEsol single point, with a search for lower electronic states, in the DFT code, 4 runs (107 to 108 atoms): 364 to 693 s each on 8 vCPUs (AMD EPYC, AMD EPYC 9755, Intel Xeon).", "RPBE single point, with a search for lower electronic states, in the DFT code, 4 runs (107 to 108 atoms): 389 to 686 s each on 8 vCPUs (AMD EPYC, AMD EPYC 9755, Intel Xeon)."]}